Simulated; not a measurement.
{"what": "The passage of one Au atom through monolayer 1H-MoS₂ with one S vacancy in the upper face, at 4% biaxial tension.", "series": ["Metals through monolayer 1H-MoS₂ with one S vacancy in the upper face, at 4% biaxial tension (the metal changes)", "Au through monolayer 1H-MoS₂ with one S vacancy in the upper face, under biaxial tension (the strain changes)"], "method": "Plane-wave PAW DFT in our DFT code, with a smooth cutoff about 450 eV, Gaussian smearing of 0.01 eV, a dipole correction and a search for lower electronic states at each minimum and top. Structures, and every value that names no other method, are from r²SCAN+rVV10 on Γ alone, at its own lattice constant. The values of HSE06+rVV10, rev-vdW-DF2, RPBE are single points at those structures, and not their own minima or saddles. HSE06's rVV10 has our DFT code's own fitted damping. RPBE has no dispersion. Each value under energies includes the change that r²SCAN+rVV10 gave on a Γ-centred 3×3 k-mesh. The periodic cell is neutral, with one guest, and the sheet free-standing, with no substrate, metal film or field. Energies are static, with no zero-point or thermal terms, and with collinear spin and no spin–orbit coupling.", "search": "The learned potential PET-MAD-S 1.6 proposed the structures: it dropped the atom on up to ten spots of each face (or of one, where they're alike) and put it at 16 random places in the sheet, all within 2.5 Å of the defect's middle, and relaxed 10 ways through, of which 2 had their minima relaxed in DFT. The minima and tops given here were then relaxed in r²SCAN+rVV10, with every atom free and the cell fixed, the tops by a climbing elastic band. The atom was also dropped into the widest channel in r²SCAN+rVV10 itself. The path is the lowest over all those hops, which may be joined through copies by symmetry. Hops that looked far lower than the highest weren't climbed. No path was tried on which the atom stays behind in place of one of the sheet's, so a lower route may exist.", "lab_check": "The barriers are unchecked, as we found no measured one for a metal's passage through a known opening. Against related measurements, mostly on supported sheets or bulk crystals, r²SCAN+rVV10 missed two of our marks. Taking a top under the free atom's energy plus 0.3 eV as passable, it gave 4 of 5 reported outcomes (3 of them inferred with DFT's help), but not the only one that was blocked, Au at bilayer silica. For K on graphene it gave a binding 46% (0.46 eV) stronger, and a height just over 7% lower, than those on graphite, against marks of 25% and 7%. It met our marks on 6 bond lengths in graphene's holes (1.2% off on average; 4 are EXAFS fits of N-doped carbon powders) and on adatoms' sites and magnetism (5 of 6 right, but not Co's site).", "known_errors": "The search can miss a lower path or minimum. A second one, with other random starts and twice the effort, moved 5 of 58 random cases' barriers by over 0.1 eV: one down by 0.4 eV (53%), and four up by 8 to 14%. Another learned potential led DFT to a barrier over 0.1 eV lower in 2 of 27 (by 4 to 5%), and to such a deeper minimum in 1 of 28 (by 7% of its binding). Cells about twice as large moved 10 barriers by 0.05 eV on average (1.5% of their mean, but 45% of the smallest), and their binding energies by up to 7%, though the cases that depend most on the k-mesh weren't among them. In 4 cases VASP, on the same structures, differed by up to 0.02 eV in the barrier (at most 8%) and up to 0.13 eV in the binding energy (29% of that one).", "definitions": "A minimum counts if the guest has pulled none of the sheet's atoms from its place and lies within 3.3 Å of the defect's axis, or else only where no other was found. A landing is the lowest such one that an atom dropped from that side relaxed into, which can lie within the sheet, or at which the proposed paths stopped at over 2.1 Å from the middle on that side, if the way from there has the same top. A barrier is the path's top over that landing, so it leaves out the energy to get away again afterwards. The binding energy is the free atom's and the empty sheet's, less that of the deepest minimum that counts, which needn't lie on the path. A height is over the sheet's middle plane, as that lies about the atom. The solid metal is fcc Au.", "empty_sheet": {"cell": "Mo27S53", "unstrained_lattice_constant_A": 3.172, "faces_are_alike": false, "widest_straight_channel_radius_to_the_nuclei_A": 1.86, "cell_moment_muB": {"r²SCAN+rVV10": 0.0, "HSE06+rVV10": 0.0, "rev-vdW-DF2": 0.0, "RPBE": 0.0}, "highest_filled_and_lowest_empty_level_from_the_upper_vacuum_eV": {"r²SCAN+rVV10": [-5.86, -5.12], "HSE06+rVV10": [-6.14, -5.01]}, "about": "This is the lowest form that was found from starts near the plain cut. One whose atoms have hopped to other sites could be lower.", "largest_move_as_the_opening_relaxed_A": 0.09}, "free_atom_moment_muB": {"r²SCAN+rVV10": 1.0, "HSE06+rVV10": 1.0, "rev-vdW-DF2": 1.0, "RPBE": 1.0}, "outcome": "On the way from below the atom meets a trap, out of which it has to climb about 4.2 eV in r²SCAN+rVV10, more than the barrier from that side.", "energies": {"barrier_from_above_eV": {"r²SCAN+rVV10": 4.19, "HSE06+rVV10": 3.49, "rev-vdW-DF2": 4.35, "RPBE": 4.39}, "barrier_from_below_eV": {"r²SCAN+rVV10": 2.01, "HSE06+rVV10": 1.39, "rev-vdW-DF2": 2.23, "RPBE": 2.64}, "binding_energy_eV": {"r²SCAN+rVV10": 3.84, "HSE06+rVV10": 3.85, "rev-vdW-DF2": 3.42, "RPBE": 2.43}, "top_over_the_free_atom_eV": {"r²SCAN+rVV10": 0.35, "HSE06+rVV10": -0.36, "rev-vdW-DF2": 0.93, "RPBE": 1.96}, "deepest_minimum_over_the_solid_metal_eV": {"r²SCAN+rVV10": -0.02}, "top_over_the_solid_metal_eV": {"r²SCAN+rVV10": 4.16}, "deepest_minimum_over_an_adatom_on_the_perfect_sheet_eV": {"r²SCAN+rVV10": -2.77, "HSE06+rVV10": -3.02, "rev-vdW-DF2": -2.48, "RPBE": -2.05}, "top_over_an_adatom_on_the_perfect_sheet_eV": {"r²SCAN+rVV10": 1.42, "HSE06+rVV10": 0.47, "rev-vdW-DF2": 1.86, "RPBE": 2.34}}, "agreement": {"barrier_from_above": "The 4 functionals span 0.90 eV (21% of r²SCAN+rVV10's value), and agree on the sign.", "binding_energy": "The 4 functionals span 1.42 eV (37% of r²SCAN+rVV10's value), and agree on the sign.", "top_over_the_free_atom": "The 4 functionals span 2.32 eV (663% of r²SCAN+rVV10's value), and differ in sign."}, "rates": {"about": "log₁₀ of the passages a second of an atom at the upper landing, by Arrhenius's law with an assumed, and not calculated, attempt frequency of 10¹³ per second. It leaves out getting away on the far side, and the atom's leaving by easier ways.", "at_100_C": {"r²SCAN+rVV10": -43.6, "HSE06+rVV10": -34.1, "rev-vdW-DF2": -45.8, "RPBE": -46.3, "spread_in_decades": 12.2}, "at_400_C": {"r²SCAN+rVV10": -18.4, "HSE06+rVV10": -13.1, "rev-vdW-DF2": -19.6, "RPBE": -19.9, "spread_in_decades": 6.7}}, "landing_from_above": {"height_A": 1.79, "nearest_neighbours_A": {"Mo": [2.71, 2.74, 2.74]}, "guest_hirshfeld_moment_muB": 0.09, "guest_bader_charge_e": -0.26, "largest_move_of_a_sheet_atom_A": 0.12, "cell_moment_muB": {"r²SCAN+rVV10": 1.0, "HSE06+rVV10": 1.0, "rev-vdW-DF2": 1.0, "RPBE": 1.0}, "highest_filled_and_lowest_empty_level_from_the_upper_vacuum_eV": {"r²SCAN+rVV10": [-5.36, -5.09], "HSE06+rVV10": [-5.77, -4.98]}}, "landing_from_below": {"height_A": -3.65, "nearest_neighbours_A": {"S": [2.24]}, "guest_hirshfeld_moment_muB": 0.03, "guest_bader_charge_e": 0.08, "largest_move_of_a_sheet_atom_A": 0.23, "cell_moment_muB": {"r²SCAN+rVV10": 1.0, "HSE06+rVV10": 1.0, "rev-vdW-DF2": 1.0, "RPBE": 1.0}, "highest_filled_and_lowest_empty_level_from_the_upper_vacuum_eV": {"r²SCAN+rVV10": [-5.73, -5.13], "HSE06+rVV10": [-6.21, -5.05]}}, "top_of_the_path": {"height_A": -2.16, "nearest_neighbours_A": {"S": [2.27, 2.34], "Mo": [2.69]}, "guest_hirshfeld_moment_muB": 0.01, "guest_bader_charge_e": 0.14, "sheet_bonds_opened": ["Mo–S from 2.39 to 3.73 Å"], "sheet_bonds_made": ["Mo–S from 4.13 to 2.64 Å", "Mo–S from 4.10 to 2.52 Å"], "largest_move_of_a_sheet_atom_A": 1.5, "cell_moment_muB": {"r²SCAN+rVV10": 1.0, "HSE06+rVV10": 1.0, "rev-vdW-DF2": 1.0, "RPBE": 1.0}, "highest_filled_and_lowest_empty_level_from_the_upper_vacuum_eV": {"r²SCAN+rVV10": [-5.51, -5.22], "HSE06+rVV10": [-5.94, -5.16]}, "energy_of_bending_the_sheet_alone_eV": 2.81}, "path": {"about": "From above to below, in r²SCAN+rVV10, without the finer mesh. Energies count from the landing from above, and the images' include the smearing's entropy.", "steps": [{"minimum_eV": 0.0, "height_A": 1.79, "nearest_neighbours_A": {"Mo": [2.71, 2.74, 2.74]}}, {"hop": "climbed", "top_eV": 4.2, "images_height_A": [1.79, 1.59, 0.34, -0.81, -2.16, -2.63, -2.05, -2.89, -3.65], "images_eV": [0.0, 2.77, 3.41, 3.62, 4.2, 3.55, 0.28, 2.85, 2.18], "images_cell_moment_muB": [1.0, 1.0, 1.0, 1.0, 1.0, 1.0, 1.0, 1.0, 1.0], "its_dips_relaxed": [{"minimum_eV": 0.0, "height_A": -1.87, "nearest_neighbours_A": {"Mo": [2.71, 2.73, 2.74]}}]}, {"minimum_eV": 2.18, "height_A": -3.65, "nearest_neighbours_A": {"S": [2.24]}}], "crosses_this_far_from_the_axis_A": 0.8, "higher_paths_tops_eV": [4.67]}, "structures": {"about": "Cartesian positions in Å, from r²SCAN+rVV10, of the guest and of 24 of the sheet's atoms about its way.", "cell": [[14.847, 8.572, 0.0], [-14.847, 8.572, 0.0], [0.0, 0.0, 17.0]], "empty": ["Mo 3.27 -1.89 -0.02", "Mo 1.63 0.94 -0.04", "S 3.23 0.00 1.50", "S 3.29 0.02 -1.54", "S -4.94 2.85 1.53", "S -4.95 2.86 -1.51", "Mo -1.63 0.94 -0.04", "S 0.00 0.00 -1.51", "Mo -3.30 3.80 0.00", "S -1.61 2.80 1.50", "S -1.66 2.84 -1.54", "Mo 0.00 3.77 -0.02", "S 1.61 2.80 1.50", "S 1.66 2.84 -1.54", "Mo -1.64 -4.75 0.00", "Mo -3.27 -1.89 -0.02", "S -1.62 -2.80 1.50", "S -1.62 -2.86 -1.54", "Mo 0.00 -1.89 -0.04", "S 1.62 -2.80 1.50", "S 1.62 -2.86 -1.54", "Mo -4.94 0.95 0.00", "S -3.23 0.00 1.50", "S -3.29 0.02 -1.54"], "landing_from_above": ["Au -0.02 -0.01 1.86", "Mo 3.29 -1.90 -0.01", "Mo 1.69 0.98 0.01", "S 3.29 -0.01 1.52", "S 3.30 0.02 -1.52", "S -4.95 2.87 1.51", "S -4.96 2.86 -1.52", "Mo -1.72 1.03 -0.03", "S -0.01 0.00 -1.42", "Mo -3.31 3.84 -0.01", "S -1.66 2.88 1.52", "S -1.67 2.89 -1.55", "Mo 0.00 3.80 0.00", "S 1.64 2.86 1.52", "S 1.67 2.85 -1.52", "Mo -1.65 -4.77 0.00", "Mo -3.30 -1.91 0.01", "S -1.63 -2.86 1.51", "S -1.66 -2.87 -1.53", "Mo 0.03 -2.00 -0.03", "S 1.67 -2.88 1.52", "S 1.66 -2.89 -1.55", "Mo -4.96 0.96 0.00", "S -3.29 0.01 1.51", "S -3.32 0.00 -1.53"], "landing_from_below": ["Au -0.01 -0.02 -3.52", "Mo 3.29 -1.90 -0.01", "Mo 1.77 0.99 -0.07", "S 3.30 -0.01 1.51", "S 3.35 0.00 -1.56", "S -4.95 2.85 1.51", "S -4.96 2.86 -1.51", "Mo -1.77 0.99 -0.07", "S 0.00 0.01 -1.28", "Mo -3.30 3.82 0.00", "S -1.65 2.84 1.50", "S -1.66 2.90 -1.55", "Mo 0.00 3.81 0.00", "S 1.65 2.83 1.50", "S 1.66 2.90 -1.55", "Mo -1.66 -4.77 0.01", "Mo -3.29 -1.90 -0.01", "S -1.64 -2.83 1.51", "S -1.65 -2.88 -1.54", "Mo 0.00 -1.99 -0.03", "S 1.64 -2.83 1.51", "S 1.65 -2.88 -1.54", "Mo -4.97 0.94 -0.01", "S -3.30 -0.01 1.51", "S -3.35 0.00 -1.56"], "top_of_the_path": ["Au -1.64 0.48 -2.22", "Mo 3.37 -1.94 0.01", "Mo 1.96 0.98 -0.09", "S 3.39 -0.04 1.54", "S 3.51 -0.04 -1.56", "S -4.75 2.75 1.40", "S -4.78 2.78 -1.53", "Mo -2.92 1.71 -0.20", "S 0.23 -0.08 -1.08", "Mo -3.23 4.22 -0.04", "S -1.65 3.00 1.39", "S -1.64 3.25 -1.64", "Mo 0.06 3.97 -0.05", "S 1.64 2.83 1.48", "S 1.69 2.92 -1.55", "Mo -1.66 -4.78 -0.01", "Mo -3.40 -2.06 -0.09", "S -1.67 -2.84 1.45", "S -1.67 -2.94 -1.58", "Mo 0.11 -2.20 -0.09", "S 1.72 -2.90 1.54", "S 1.81 -2.97 -1.57", "Mo -5.26 0.71 -0.06", "S -3.41 -0.09 1.33", "S -3.81 -0.28 -1.77"]}, "run_times": ["relaxation with r²SCAN+rVV10 in our DFT code (3 atoms): 6 s on 8 vCPUs (AMD EPYC).", "starting structures, relaxed by the learned potential PET-MAD-S 1.6 (80 atoms): 50 s on 4 vCPUs (AMD EPYC).", "r²SCAN+rVV10 relaxations in our DFT code, with searches for lower electronic states, 25 runs (80 to 81 atoms): 116 to 756 s each on 16 vCPUs (AMD EPYC, Intel Xeon).", "a search for resting places and paths, by the learned potential PET-MAD-S 1.6 (81 atoms): 1,086 s on 8 vCPUs (AMD EPYC).", "r²SCAN+rVV10 climbing elastic band in our DFT code, with a search for lower electronic states at its top, 3 runs (81 atoms): 1,838 to 7,773 s each on 16 vCPUs (AMD EPYC, Intel Xeon).", "single points in our DFT code, with searches for lower electronic states, by r²SCAN+rVV10, rev-vdW-DF2, RPBE, 5 runs (1 to 81 atoms): 32 to 2,309 s each on 16 vCPUs (AMD EPYC, Intel Xeon).", "HSE06+rVV10 single point in our DFT code, started from r²SCAN+rVV10's, with searches for lower electronic states, 3 runs (81 atoms): 48 to 106 s each on one H100.", "single points in our DFT code, with searches for lower electronic states, by r²SCAN+rVV10 (80 atoms): 353 s on 16 vCPUs (AMD EPYC).", "HSE06+rVV10 single point in our DFT code, started from r²SCAN+rVV10's, with searches for lower electronic states, 2 runs (1 to 80 atoms): 14 to 89 s each on one H200.", "r²SCAN+rVV10 relaxation of the solid metal in our DFT code (1 atoms): 7 s on 8 vCPUs (AMD EPYC)."]}